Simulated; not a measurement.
{"series": "decomposition of an adsorbed fragment, as the site changes (reaction: SiH₂* → SiH* + H*; crystal: Ge; face: (001)-2×1; cover of the other sites: none; strain: strained by −1.5% in its plane)", "what_changes": "the site", "about": "These values are gathered from the members' own records, and the series may have further members that aren't given here. A pair of members is compared in the methods that have both. The methods disagree on it if two put it in opposite orders, each by more than any stated margin, and it's otherwise too close to tell if one is within that margin. Signs are counted likewise. A percentage is null where the mean size is within the margin. Agreement between methods doesn't show that they're right.", "quantities": [{"quantity": "the barrier from the lowest earlier minimum on the surface to the saddle, in eV", "methods_and_checks": ["Plane-wave PAW DFT on slabs in the DFT code, with no zero-point terms. A learned potential proposed the structures, r²SCAN+rVV10 converged them, and any other method is a single point on those. This sort of step missed our check against measurements. Against a barrier that we estimated from the measured lifetime of SiH₃ on Si(001) and an assumed prefactor, with zero-point terms added and the lowest of our mechanisms, r²SCAN+rVV10 was 0.34 eV too low (36% of its size). On the same structures the error was 0.34 eV (37%) in HSE06-D3(BJ), 0.53 eV (56%) in rev-vdW-DF2, 0.40 eV (43%) in RPBE. RPBE has no dispersion term, so can put a state that dispersion binds, as it does a large adsorbed molecule, far too high. The methods' agreement is therefore also counted without it."], "members": [{"member": "bridging neighbouring atoms of two dimers in one row (Ge and Ge)", "r²SCAN+rVV10": 1.15, "HSE06-D3(BJ)": 1.21, "rev-vdW-DF2": 1.09, "RPBE": 1.15}, {"member": "bridging the two atoms of one dimer (Ge and Ge)", "r²SCAN+rVV10": 1.33, "HSE06-D3(BJ)": 1.45, "rev-vdW-DF2": 1.15, "RPBE": 1.25}], "agreement": {"margin": 0.03, "all methods but RPBE": {"on_each_member's_sign": {"agree": 2, "disagree": 0}, "on_each_pair's_order": {"agree": 1, "disagree": 0}}, "all methods": {"on_each_member's_sign": {"agree": 2, "disagree": 0}, "on_each_pair's_order": {"agree": 1, "disagree": 0}}, "HSE06-D3(BJ) against r²SCAN+rVV10": {"on_each_member's_sign": {"agree": 2, "disagree": 0}, "on_each_pair's_order": {"agree": 1, "disagree": 0}, "mean_difference": 0.09, "mean_absolute_difference_as_percent_of_the_mean_size": 7.3, "mean_absolute_difference_in_changes_between_members_as_percent_of_their_mean_size": 33.3}, "rev-vdW-DF2 against r²SCAN+rVV10": {"on_each_member's_sign": {"agree": 2, "disagree": 0}, "on_each_pair's_order": {"agree": 1, "disagree": 0}, "mean_difference": -0.12, "mean_absolute_difference_as_percent_of_the_mean_size": 9.7, "mean_absolute_difference_in_changes_between_members_as_percent_of_their_mean_size": 66.7}, "RPBE against r²SCAN+rVV10": {"on_each_member's_sign": {"agree": 2, "disagree": 0}, "on_each_pair's_order": {"agree": 1, "disagree": 0}, "mean_difference": -0.04, "mean_absolute_difference_as_percent_of_the_mean_size": 3.2, "mean_absolute_difference_in_changes_between_members_as_percent_of_their_mean_size": 44.4}}}, {"quantity": "the largest rise on the whole way from the reactants to the products, any desorption included, in eV", "methods_and_checks": ["Plane-wave PAW DFT on slabs in the DFT code, with no zero-point terms. A learned potential proposed the structures, r²SCAN+rVV10 converged them, and any other method is a single point on those. This sort of step missed our check against measurements. Against a barrier that we estimated from the measured lifetime of SiH₃ on Si(001) and an assumed prefactor, with zero-point terms added and the lowest of our mechanisms, r²SCAN+rVV10 was 0.34 eV too low (36% of its size). On the same structures the error was 0.34 eV (37%) in HSE06-D3(BJ), 0.53 eV (56%) in rev-vdW-DF2, 0.40 eV (43%) in RPBE. RPBE has no dispersion term, so can put a state that dispersion binds, as it does a large adsorbed molecule, far too high. The methods' agreement is therefore also counted without it."], "members": [{"member": "bridging neighbouring atoms of two dimers in one row (Ge and Ge)", "r²SCAN+rVV10": 1.15, "HSE06-D3(BJ)": 1.21, "rev-vdW-DF2": 1.09, "RPBE": 1.15}, {"member": "bridging the two atoms of one dimer (Ge and Ge)", "r²SCAN+rVV10": 1.33, "HSE06-D3(BJ)": 1.45, "rev-vdW-DF2": 1.15, "RPBE": 1.25}], "agreement": {"margin": 0.03, "all methods but RPBE": {"on_each_member's_sign": {"agree": 2, "disagree": 0}, "on_each_pair's_order": {"agree": 1, "disagree": 0}}, "all methods": {"on_each_member's_sign": {"agree": 2, "disagree": 0}, "on_each_pair's_order": {"agree": 1, "disagree": 0}}, "HSE06-D3(BJ) against r²SCAN+rVV10": {"on_each_member's_sign": {"agree": 2, "disagree": 0}, "on_each_pair's_order": {"agree": 1, "disagree": 0}, "mean_difference": 0.09, "mean_absolute_difference_as_percent_of_the_mean_size": 7.3, "mean_absolute_difference_in_changes_between_members_as_percent_of_their_mean_size": 33.3}, "rev-vdW-DF2 against r²SCAN+rVV10": {"on_each_member's_sign": {"agree": 2, "disagree": 0}, "on_each_pair's_order": {"agree": 1, "disagree": 0}, "mean_difference": -0.12, "mean_absolute_difference_as_percent_of_the_mean_size": 9.7, "mean_absolute_difference_in_changes_between_members_as_percent_of_their_mean_size": 66.7}, "RPBE against r²SCAN+rVV10": {"on_each_member's_sign": {"agree": 2, "disagree": 0}, "on_each_pair's_order": {"agree": 1, "disagree": 0}, "mean_difference": -0.04, "mean_absolute_difference_as_percent_of_the_mean_size": 3.2, "mean_absolute_difference_in_changes_between_members_as_percent_of_their_mean_size": 44.4}}}, {"quantity": "the reaction energy, in eV", "methods_and_checks": ["Plane-wave PAW DFT on slabs in the DFT code, with no zero-point terms. A learned potential proposed the structures, r²SCAN+rVV10 converged them, and any other method is a single point on those. This sort of step missed our check against measurements. Against a barrier that we estimated from the measured lifetime of SiH₃ on Si(001) and an assumed prefactor, with zero-point terms added and the lowest of our mechanisms, r²SCAN+rVV10 was 0.34 eV too low (36% of its size). On the same structures the error was 0.34 eV (37%) in HSE06-D3(BJ), 0.53 eV (56%) in rev-vdW-DF2, 0.40 eV (43%) in RPBE. RPBE has no dispersion term, so can put a state that dispersion binds, as it does a large adsorbed molecule, far too high. The methods' agreement is therefore also counted without it."], "members": [{"member": "bridging neighbouring atoms of two dimers in one row (Ge and Ge)", "r²SCAN+rVV10": -0.23, "HSE06-D3(BJ)": -0.19, "rev-vdW-DF2": -0.11, "RPBE": -0.03}, {"member": "bridging the two atoms of one dimer (Ge and Ge)", "r²SCAN+rVV10": 0.32, "HSE06-D3(BJ)": 0.33, "rev-vdW-DF2": 0.25, "RPBE": 0.35}], "agreement": {"margin": 0.03, "all methods but RPBE": {"on_each_member's_sign": {"agree": 2, "disagree": 0}, "on_each_pair's_order": {"agree": 1, "disagree": 0}}, "all methods": {"on_each_member's_sign": {"agree": 1, "disagree": 0, "too_close_to_tell": 1}, "on_each_pair's_order": {"agree": 1, "disagree": 0}}, "HSE06-D3(BJ) against r²SCAN+rVV10": {"on_each_member's_sign": {"agree": 2, "disagree": 0}, "on_each_pair's_order": {"agree": 1, "disagree": 0}, "mean_difference": 0.025, "mean_absolute_difference_as_percent_of_the_mean_size": 9.1, "mean_absolute_difference_in_changes_between_members_as_percent_of_their_mean_size": 5.5}, "rev-vdW-DF2 against r²SCAN+rVV10": {"on_each_member's_sign": {"agree": 2, "disagree": 0}, "on_each_pair's_order": {"agree": 1, "disagree": 0}, "mean_difference": 0.025, "mean_absolute_difference_as_percent_of_the_mean_size": 34.5, "mean_absolute_difference_in_changes_between_members_as_percent_of_their_mean_size": 34.5}, "RPBE against r²SCAN+rVV10": {"on_each_member's_sign": {"agree": 1, "disagree": 0, "too_close_to_tell": 1}, "on_each_pair's_order": {"agree": 1, "disagree": 0}, "mean_difference": 0.115, "mean_absolute_difference_as_percent_of_the_mean_size": 41.8, "mean_absolute_difference_in_changes_between_members_as_percent_of_their_mean_size": 30.9}}}]}